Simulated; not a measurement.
{"formula": "BiPd2F11", "space_group": "I4/mcm", "property": "refractive index and optical absorption", "method": {"name": "r²SCAN by independent particles, moved to HSE06's gap, without excitons, local fields, phonons or spin–orbit coupling", "program": "dft", "known_error": "In our tests on 54 crystals with direct gaps over 1.2 eV, it missed the refractive index measured below the gap by 3% on average, while Abbe numbers were about a quarter too high, and absorption near the edge was often only half the measured."}, "notes": ["If this gap lies between the filled and the empty d levels of Pd, excitations within that shell can absorb light far below it.", "The onsets share the error of HSE06's gap. We have no test on such crystals, and in our tests on nine compounds of Pd, Pt or Ir without moments, none an oxide, fluoride or chloride, HSE06 missed the measured gap by 0.3 eV on average, either way.", "Coordinates of k are in the reciprocal axes of the conventional cell.", "The remaining notes are on the crystal's structure and ground state.", "In our tests on compounds of Rh, Ir, Pd, Pt or Au with oxygen or a halogen, the gap in r²SCAN was typically 30 to 50% narrower than HSE06's, which may itself be too wide."], "caution": "Some of these results are doubtful; see the notes after them.", "values": {"refractive_index_at_long_wavelengths": 1.95, "electronic_permittivity": 3.79, "refractive_index_at_589_nm": 2.04, "refractive_index_at_589_nm_by_polarisation": {"across c": 2.06, "along c": 2.0}, "birefringence_at_long_wavelengths": 0.048, "birefringence_at_589_nm": 0.06, "abbe_number": 12, "onset_of_direct_absorption_at_1_per_μm_eV": 3.08, "onset_above_band_gap_eV": 0.3, "onset_of_direct_absorption_at_10_per_μm_eV": 3.48, "direct_absorption_at_589_nm_per_μm": 0, "efficiency_of_an_ideal_solar_cell_0.5_μm_thick_by_direct_absorption_percent": 3.4}, "structure": {"cell": {"a": 8.758, "c": 10.312}, "sites": [["Bi", "4a", 0, 0, 0.25], ["Pd", "8h", 0.1639, 0.6639, 0], ["F", "4d", 0, 0.5, 0], ["F", "8h", 0.312, 0.812, 0], ["F", "32m", 0.0596, 0.2218, 0.367]], "relaxed_in": "r²SCAN", "starting_structure": "a calculated one from the Alexandria database"}, "ground_state": {"method": "r²SCAN", "program": "dft", "energy_above_hull_meV_per_atom": 10, "magnetic_order": "none"}, "notes_on_the_results": {"notes": ["Every transition is moved up by 1.58 eV, which makes the least direct gap 2.92 eV, as in HSE06. The band gap in HSE06 is 2.78 eV, and without phonons nothing is absorbed between the two.", "The transition across r²SCAN's least direct gap, at the zone-boundary point k = (0.5, 0.5, 0), is forbidden or nearly so: its Kane energy 2|p|²/m is under 0.01 eV. The first transition at that point whose mean Kane energy is 1 eV or more lies 1.47 eV higher.", "Some polarisation reaches 1 per μm at 3.06 eV, and at 3.24 eV all of them do, a spread of 0.18 eV. By axis, it is first reached at 3.06 eV across c and 3.24 eV along c.", "Up to 10 eV, the mean ε₂, smoothed by 0.1 eV, has peaks of 1.6 at 3.7 eV, 6.5 at 5.1 eV and 5.8 at 7.1 eV.", "Sunlight (AM1.5G) offers 3.3 mA/cm² above the band gap of 2.78 eV, of which a film 500 nm thick on a mirror, with no reflection at its front, absorbs 1.5 by direct transitions. With only the radiative loss of a perfect absorber with that gap, a film's efficiency would be 3.4%. That is as uncertain as the absorption near the edge.", "The shift exceeds the gap that it corrects, so the strength of the absorption near the edge is uncertain. If p, d or f levels of Bi form a band edge, spin–orbit coupling mixes them, which can brighten a weak or forbidden transition, though not one that parity forbids, and can shrink the spread between polarisations.", "Spin–orbit coupling, which is left out, narrows the least direct gap by 0.08 eV, and may move the onsets by as much."]}, "run_times": {"this_property": ["HSE06 single point with band energies (28 atoms, 45 k-points, bands at 4 k-points): 40 s on 16 vCPUs (AMD EPYC).", "r²SCAN single point with independent-particle optics (28 atoms, 75 k-points, 233 bands, k·p interpolation between the k-points): 2.2 min on 4 vCPUs (AMD EPYC).", "r²SCAN single point with independent-particle optics (28 atoms, 75 k-points, 1 k-point for the optics, 56 empty bands): 35 s on 4 vCPUs (AMD EPYC).", "Together these used 22 vCPU-minutes."]}}